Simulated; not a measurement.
{"formula": "LaAu2AlGe", "space_group": "P4/nmm", "property": "relaxed structure and formation energy", "method": {"name": "r²SCAN", "program": "our DFT code", "known_error": "On alloys and other crystals with few anions or none in our tests, it missed measured formation enthalpies by 0.05 eV per atom and volumes by 1.5% on average. Its competing phases and elements may have used one too. Put on one zero, their energies agreed within 0.13 meV per atom in nine of ten, but about one magnetic run in fifty ended in another state."}, "notes": ["A learned potential took the relaxation's first steps, and DFT finished it. No distortion of lower symmetry was looked for, except any that an order of spins or orbitals brings, so the crystal may be unstable against one.", "The values with spin–orbit coupling rest on a further run, with no atom moved. All the others leave it out. In our tests on six compounds, our DFT code and VASP differed by 0.01 eV per atom on average in the coupling's effect on the formation energy.", "The hull is built from a list of measured and predicted phases of these elements, in the same method. Most of those were relaxed by a learned potential and then loosely by DFT, which in a few left the potential's cell as it was.", "In our tests the cohesive energies of 22 transition metals missed by 0.4 eV per atom on average, and a compound carries its elements' errors in proportion.", "The states at the Fermi level are averaged over about 0.1 eV.", "A label such as Au1 counts that element's sites, in the structure's order.", "The formation energy is relative to double hcp La, fcc Au, fcc Al and diamond Ge.", "Our list of phases has no other structure of this formula, so none was compared."], "values": {"formation_energy_eV_per_atom": -0.786, "energy_above_hull_meV_per_atom": 0, "cohesive_energy_eV_per_atom": 4.44, "band_gap_eV": 0.0, "states_at_fermi_level_per_eV_per_atom": 0.34, "unenhanced_sommerfeld_coefficient_mJ_per_K2_per_mol_of_atoms": 0.8, "density_g_per_cm3": 10.09, "volume_Å3_per_atom": 20.81, "magnetic_order": "none", "formation_energy_with_spin_orbit_eV_per_atom": -0.813, "band_gap_with_spin_orbit_eV": 0.0, "states_at_fermi_level_with_spin_orbit_per_eV_per_atom": 0.34, "dimensions_of_bonding": 3, "is_polar": false, "nearest_neighbours_Å": {"Au–Ge": 2.54, "Au–Al": 2.58, "La–Ge": 3.3}, "neighbours": {"La": "4 Ge at 3.30 Å, 8 Au (4 at 3.40 and 4 at 3.43 Å) and 4 Al at 3.55 Å", "Au1": "4 Ge at 2.66 Å, 4 Au at 3.11 Å and 4 La at 3.40 Å", "Au2": "1 Ge at 2.54 Å, 4 Al at 2.58 Å and 4 La at 3.43 Å", "Al": "4 Au at 2.58 Å, 4 Al at 3.11 Å and 4 La at 3.55 Å", "Ge": "5 Au (1 at 2.54 and 4 at 2.66 Å) and 4 La at 3.30 Å"}, "lowest_mixture_of_other_formulas": [{"formula": "La3Au4Ge4", "space_group": "C2/m", "share_of_atoms": 0.489, "formation_energy_eV_per_atom": -0.829, "structure_is_from": "Alexandria"}, {"formula": "La2Au6Al3", "space_group": "R-3c", "share_of_atoms": 0.244, "formation_energy_eV_per_atom": -0.79, "structure_is_by_analogy": true}, {"formula": "AuAl2", "space_group": "Fm-3m", "share_of_atoms": 0.2, "formation_energy_eV_per_atom": -0.483, "structure_is_from": "the Materials Project"}, {"formula": "LaAuGe", "space_group": "P6_3mc", "share_of_atoms": 0.067, "formation_energy_eV_per_atom": -0.977, "structure_is_from": "the Materials Project"}], "energy_above_that_mixture_meV_per_atom": -26}, "structure": {"origin_choice": 2, "cell": {"a": 4.397, "c": 10.762}, "sites": [["La", "2c", 0.25, 0.25, 0.2407], ["Au", "2a", 0.75, 0.25, 0], ["Au", "2c", 0.25, 0.25, 0.6257], ["Al", "2b", 0.75, 0.25, 0.5], ["Ge", "2c", 0.25, 0.25, 0.8616]], "relaxed_in": "r²SCAN", "before_relaxation": {"source": "a calculated one from the Open Quantum Materials Database", "space_group": "P4/nmm", "origin_choice": 2, "cell": {"a": 4.413, "c": 10.878}, "sites": [["La", "2c", 0.25, 0.25, 0.2412], ["Au", "2a", 0.75, 0.25, 0], ["Au", "2c", 0.25, 0.25, 0.6254], ["Al", "2b", 0.75, 0.25, 0.5], ["Ge", "2c", 0.25, 0.25, 0.8599]]}}, "notes_on_the_results": {"notes": ["The relaxed crystal is itself among the listed phases, one from OQMD.", "No lower state came from starting with parallel or opposed spins."]}, "run_times": {"relaxation_and_ground_state": ["The learned potential PET-MAD, first guess at the structure, which DFT may not use (10 atoms): 19 s on 4 vCPUs (AMD EPYC).", "Our DFT code, r²SCAN single point, 9 runs: from 6 s (10 atoms, 144 k-points, light settings) to 64 s (20 atoms, 72 k-points, spin-polarised, light settings) on 4 vCPUs, summing to 3.3 min.", "Our DFT code, r²SCAN single point, 2 runs (20 atoms, 72 k-points, spin-polarised, light settings): 15 to 18 s each on 16 vCPUs.", "Our DFT code, r²SCAN relaxation (10 atoms, 196 k-points, 5 steps): 17 s on 4 vCPUs (Intel Xeon 6975P-C).", "Our DFT code, r²SCAN single point with band energies (10 atoms, 256 k-points, bands at 121 k-points): 48 s on 4 vCPUs (Intel Xeon Platinum 8259CL).", "Our DFT code, r²SCAN single point with density of states (10 atoms, 147 k-points, 1,176-point k-mesh for the density of states): 11 s on 16 vCPUs (AMD EPYC).", "Our DFT code, r²SCAN+SOC single point with density of states (10 atoms, 147 k-points, 1,176-point k-mesh for the density of states): 4 s on one H100 GPU.", "Together these used 31 vCPU-minutes and 4 s of an H100."]}}